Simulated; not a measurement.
{"material": "amorphous Sb₃₂Te₆₈", "nominal_atomic_percent": {"Sb": 32.0, "Te": 68.0}, "how_its_cells_were_made": "A learned potential (a NEP) cooled 6 melts of about 100 atoms (starting temperature 1200 K) at 2.1 to 6.3 K/ps, under 0.3 GPa, and another, PET-MAD, annealed them. VASP, in r²SCAN+rVV10 without spin, then relaxed each glass's atoms and volume at 0 K. The melts were cooled under a load, which was chosen to bring six trial glasses near their measured densities. So fast a quench leaves more disorder than a real glass has, and the composition may really crystallise or unmix.", "remarks": ["Some of these results are doubtful; see the notes after them."], "cell": "Number 2 of 5. One cell's values scatter about the glass's.", "atoms_in_the_cell": {"Sb": 32, "Te": 68}, "structure": {"method": "A learned potential's quench, last relaxed in r²SCAN+rVV10 by our DFT code.", "cubic_cell_side_angstrom": 15.271, "positions_angstrom": {"Sb": [[4.46, 9.07, 3.78], [11.12, 13.02, 8.54], [1.12, 0.55, 5.11], [12.6, 5.91, 9.59], [9.78, 10.82, 4.18], [8.08, 1.26, 4.7], [3.42, 10.35, 14.64], [8.86, 7.58, 1.58], [9.19, 2.94, 11.06], [14.0, 0.07, 14.47], [1.44, 3.24, 1.75], [2.3, 9.47, 6.37], [8.43, 2.23, 15.13], [13.85, 3.89, 1.92], [10.79, 12.98, 13.59], [11.32, 5.95, 1.72], [14.78, 2.54, 9.57], [11.4, 9.84, 11.21], [6.49, 9.26, 5.92], [13.51, 4.04, 6.03], [5.68, 1.05, 8.41], [0.6, 5.3, 12.78], [11.09, 0.72, 1.82], [7.37, 10.41, 12.84], [5.88, 0.65, 12.32], [3.11, 14.81, 0.33], [3.1, 9.45, 10.3], [0.15, 12.13, 3.56], [0.22, 11.98, 12.09], [3.84, 0.05, 4.12], [7.53, 6.76, 11.85], [0.27, 13.42, 8.29]], "Te": [[5.63, 8.48, 14.3], [10.54, 10.17, 1.44], [5.93, 13.64, 14.5], [14.87, 5.87, 4.02], [3.21, 5.88, 13.95], [6.29, 6.58, 7.52], [13.05, 11.07, 9.1], [2.81, 1.44, 12.53], [0.92, 12.71, 14.72], [0.77, 9.45, 3.2], [12.61, 10.81, 13.62], [9.7, 3.37, 3.31], [9.44, 5.82, 9.99], [6.99, 11.62, 4.03], [14.82, 14.89, 10.93], [13.12, 7.78, 2.93], [6.25, 10.04, 1.74], [0.78, 9.08, 8.75], [1.45, 9.32, 12.77], [7.36, 15.12, 2.24], [3.56, 6.28, 7.75], [4.8, 1.67, 1.74], [13.63, 7.8, 11.37], [7.59, 4.69, 2.02], [4.57, 10.66, 7.63], [11.15, 5.63, 6.01], [9.42, 12.18, 11.2], [9.52, 8.77, 8.52], [5.71, 2.79, 14.48], [9.08, 11.33, 7.39], [6.05, 13.98, 10.01], [12.61, 13.69, 1.05], [0.65, 2.76, 14.05], [3.49, 6.56, 10.52], [8.62, 11.83, 0.18], [6.63, 5.43, 4.86], [13.18, 11.26, 5.09], [6.82, 9.08, 10.25], [9.35, 8.36, 13.36], [9.02, 7.99, 4.41], [12.26, 1.64, 7.8], [9.79, 14.08, 3.72], [3.5, 13.02, 2.5], [15.14, 5.16, 8.19], [5.76, 2.86, 5.51], [6.36, 3.15, 10.71], [12.92, 1.83, 3.77], [4.6, 12.08, 12.63], [13.15, 3.77, 11.52], [2.27, 3.23, 10.51], [4.16, 6.4, 2.9], [14.72, 6.38, 15.21], [2.41, 7.52, 0.86], [1.87, 12.27, 5.87], [12.25, 15.15, 11.97], [1.81, 0.54, 7.84], [12.06, 8.02, 7.17], [8.76, 0.47, 12.87], [1.73, 3.27, 4.77], [2.31, 12.8, 10.24], [12.43, 2.44, 14.97], [12.54, 13.81, 6.05], [12.11, 6.35, 14.28], [0.72, 0.52, 1.75], [5.78, 14.52, 6.01], [9.69, 2.49, 7.26], [9.24, 4.45, 13.48], [8.38, 0.27, 8.66]]}}, "density": {"method": "The volume that VASP's r²SCAN+rVV10 gave after the learned potential's quench.", "known_error": "It was about 4% under the measured density in 32 chalcogenide glasses and films.", "g_per_cm3": 5.86}, "thermal_conductivity": {"method": "Calculated by the harmonic theory of Allen and Feldman, in r²SCAN+rVV10 without spin, by our plane-wave PAW DFT code. That relaxed the cell's atoms again at its volume, to 0.003 eV/Å, and found its force constants by perturbation theory, at 300 eV and Γ. They were interpolated to 4×4×4 wavevectors. The long-ranged forces of the Born charges are left out in this cell, where the filled and empty levels at that k-point, which may be a defect's, lie within 0.5 eV, and the levels there are smeared by 0.05 eV. A mode's diffusivity sums its couplings to the others by the heat flux, and we gave that sum's delta function a Gaussian's standard deviation of 0.26 meV, which is four spacings of the lower half of the modes. The modes have Bose–Einstein statistics, and the structure is frozen at every temperature. Anharmonicity, the long free paths of sound waves, any electrons' heat and a film's interfaces are left out.", "known_error": "It usually reads low, and it failed its check on changes. For about 35 chalcogenide glasses and films at room temperature, it gave a median of about 0.75 of the measured value, and 0.6 to 1.15 for eight in ten. Most bulk selenides read about 0.7, as did Ge₂Sb₂Te₅, the best-measured film, while one laboratory's films and two Te-rich glasses mostly read high. It followed the changes among bulk Ge–Ga–Se glasses, but among like tellurides it did worse than assuming none. Other temperatures are unchecked, and many such glasses soften or crystallise below 600 K.", "cautions": ["Some of these results are doubtful; see the notes after them."], "at_300_k_w_per_m_k": 0.176, "along_x_y_and_z_at_300_k_w_per_m_k": [0.161, 0.191, 0.175], "by_temperature_w_per_m_k": {"100 K": 0.166, "150 K": 0.172, "200 K": 0.174, "250 K": 0.175, "300 K": 0.176, "400 K": 0.176, "500 K": 0.177, "600 K": 0.177}, "notes_on_the_results": {"cautions": ["In this cell, some interpolated modes away from Γ are imaginary, and are left out.", "In this cell, halving or doubling the Gaussian changes the value at 300 K by 19%.", "In this cell, halving or doubling the Gaussian changes the value at 100 K by 20%."]}}, "notes_on_the_results": {"remarks": ["5 of the 6 melts showed Bragg peaks at first, and ended amorphous only when cooled again, faster.", "1 of the 6 melts ended with crystallites or stacked layers, and is left out."]}, "run_times": ["r²SCAN+rVV10 relaxation, perturbation theory and Allen–Feldman sums in our DFT code (100 atoms): 3,539 s on 16 vCPUs (AMD EPYC)."]}